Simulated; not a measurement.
{"formula": "Hf3Zr3GeSb2", "space_group": "P-62m", "property": "Mössbauer parameters", "of": {"nucleus": "121Sb"}, "method": {"name": "r²SCAN", "program": "dft", "known_error": "In our tests its isomer shifts missed 16 measured ones by 0.5 mm/s on average, and its quadrupole couplings missed 83 measured ones of various elements, three of them Sb's, by 10% in the median."}, "notes": ["The parameters are for atoms at rest. Velocities are for the γ ray of 37.13 keV. The coupling is eQVzz, for the ground level's tabulated quadrupole moment Q of −543 mb (Stone, IAEA, INDC(NDS)-0833, 2021).", "The isomer shift is against InSb, from the density at the nucleus by a straight line that is fitted to the measured shifts of 16 sites. In our tests that line put InSb itself at +0.47 mm/s, and not at zero. How well it ranks similar crystals hasn't been tested.", "Spin–orbit coupling is left out, which can move the gradients at and beside Hf and Sb. In our tests it moved some heavy elements' by next to nothing, and Bi's in Bi₂Se₃ by over half."], "values": {"sites": {"Sb": {"isomer_shift_mm_per_s": 2.46, "quadrupole_coupling_mm_per_s": -0.5, "Vzz_1e21_V_per_m2": 1.15, "asymmetry": 0, "Vzz_axis": "along c"}}}, "structure": {"cell": {"a": 7.516, "c": 3.935}, "sites": [["Hf", "3f", 0.243, 0, 0], ["Zr", "3g", 0.6004, 0, 0.5], ["Ge", "1b", 0, 0, 0.5], ["Sb", "2c", "1/3", "2/3", 0]], "relaxed_in": "r²SCAN", "starting_structure": "a calculated one from the Open Quantum Materials Database"}, "ground_state": {"method": "r²SCAN", "program": "dft", "energy_above_hull_meV_per_atom": 0, "magnetic_order": "none"}, "notes_on_the_results": {"notes": ["By Löwdin's projections, Sb's valence shell holds 1.44 s and 3.74 p electrons, of which the p orbital along the axis of Vzz holds 1.24 electrons, and the two across it 1.25 each on average. These counts move charge from anions to cations, so they compare only between sites with like neighbours, and to about 0.03 electron. In our tests an imbalance of under 0.2 electron followed the gradient poorly. In a few test crystals an s electron was worth about −19 mm/s of shift, and a p electron +1."]}, "run_times": {"this_property": ["r²SCAN single point with electric field gradients (9 atoms, 2,541 k-points): 32 s on 16 vCPUs (AMD EPYC).", "r²SCAN single point with electric field gradients (9 atoms, 1,296 k-points): 65 s on 4 vCPUs (AMD EPYC).", "r²SCAN single point (9 atoms, 637 k-points): 46 s on 4 vCPUs (AMD EPYC).", "Together these used 16 vCPU-minutes."]}}